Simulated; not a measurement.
{"series": "TaH2* + H* → TaH* + H2*, on the clean faces of conductors", "what_changes": "the face", "about": "These values are gathered from the members' own records, and the series may have further members that aren't given here. A pair of members is compared in the methods that have both. The methods disagree on it if two put it in opposite orders, each by more than any stated margin, and it's otherwise too close to tell if one is within that margin. Signs are counted likewise. A percentage is null where the mean size is within the margin. Agreement between methods doesn't show that they're right.", "quantities": [{"quantity": "the barrier, as the rise from the reactants to the highest of them, the top and the products, in eV", "methods_and_checks": ["Plane-wave PAW DFT. rev-vdW-DF2 made the structures and vibrations, from starts that learned potentials proposed, and r²SCAN+rVV10, optB88-vdW and RPBE are single points on those structures. optB88-vdW is close kin to rev-vdW-DF2, so their agreement shows little, and RPBE has no dispersion, so it binds large fragments too weakly. A star marks what is adsorbed. Each fragment is alone in its cell on a clean face, where a film that grows is crowded and rough. Energies are electronic, with no zero-point energy unless they say so. Against 15 barriers of small molecules on Ru, Rh, Ir and NiAl, derived from measurements (three are those of functionals that match molecular beams, one of them RPBE), the mean absolute error was 0.41 eV (46% of the mean size) in rev-vdW-DF2, 0.50 (55%) in r²SCAN+rVV10, 0.35 (39%) in optB88-vdW and 0.16 (18%) in RPBE. On average rev-vdW-DF2 put the 7 from the gas 0.56 eV (77%) too low, the 5 splittings on the surface 0.29 eV (31%) too low and the 3 recombinations 0.28 eV (22%) too high. In rev-vdW-DF2, 29 differences between them of over 0.2 eV (0.87 on average) were 58% off, and 86% had the right sign. So rev-vdW-DF2 missed our pass mark (0.2 eV and 25%, with differences under 50% off and 85% right in sign). RPBE met it. Trends between faces are barely tested. No measured case had a halogen, a precursor or a large ligand, or was on Mo or a silicide. In all 26 whole reactions that were checked against tabulated enthalpies (of metal halides, carbonyls and RuO₄), all four methods put the way from the gaseous precursor to the film too far uphill, by a mean 1.6 to 1.9 eV a molecule (47% to 57% of the mean size). Their spread doesn't show this error, and how it's shared among the steps is unknown."], "members": [{"member": "TaSi₂(10-12)", "note": "TaH2* moves an atom of the slab by 1.26 Å, so it doesn't simply lie on the face as that was cut. TaH* moves an atom of the slab by 1.32 Å, so it doesn't simply lie on the face as that was cut.", "rev-vdW-DF2": 1.17, "r²SCAN+rVV10": 1.26, "optB88-vdW": 1.23, "RPBE": 0.9}, {"member": "ε-TaN(10-11)", "note": "The Ta–H distance is already 2.37 Å in the minimum before this saddle, which is past what counts as a bond. No minimum was found for H2 on this face, so the barrier leaves out the products. With H2 as a gas they lie 1.94 eV above the reactants in rev-vdW-DF2, and 0.42 eV above this top, so freeing it takes at least that much more.", "rev-vdW-DF2": 1.53, "r²SCAN+rVV10": 1.67, "optB88-vdW": 1.53, "RPBE": 1.52}], "agreement": {"margin": 0.05, "all methods but RPBE": {"on_each_member's_sign": {"agree": 2, "disagree": 0}, "on_each_pair's_order": {"agree": 1, "disagree": 0}}, "all methods": {"on_each_member's_sign": {"agree": 2, "disagree": 0}, "on_each_pair's_order": {"agree": 1, "disagree": 0}}, "r²SCAN+rVV10 against rev-vdW-DF2": {"on_each_member's_sign": {"agree": 2, "disagree": 0}, "on_each_pair's_order": {"agree": 1, "disagree": 0}, "mean_difference": 0.115, "mean_absolute_difference_as_percent_of_the_mean_size": 8.5, "mean_absolute_difference_in_changes_between_members_as_percent_of_their_mean_size": 13.9}, "optB88-vdW against rev-vdW-DF2": {"on_each_member's_sign": {"agree": 2, "disagree": 0}, "on_each_pair's_order": {"agree": 1, "disagree": 0}, "mean_difference": 0.03, "mean_absolute_difference_as_percent_of_the_mean_size": 2.2, "mean_absolute_difference_in_changes_between_members_as_percent_of_their_mean_size": 16.7}, "RPBE against rev-vdW-DF2": {"on_each_member's_sign": {"agree": 2, "disagree": 0}, "on_each_pair's_order": {"agree": 1, "disagree": 0}, "mean_difference": -0.14, "mean_absolute_difference_as_percent_of_the_mean_size": 10.4, "mean_absolute_difference_in_changes_between_members_as_percent_of_their_mean_size": 72.2}}}]}